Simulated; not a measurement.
{"formula": "Bi2FeSnO6", "space_group": "P2_1/c", "property": "electronic permittivity and Born charges", "method": {"name": "HSE06 perturbation theory, with the ions held, on the structure from r²SCAN+U (U = 2.5 eV on Fe), in its magnetic order", "program": "dft", "known_error": "In our tests of HSE06 on 15 magnetic insulators, beside four in which it gave no value or didn't finish, the electronic permittivity was typically 6% from the measured one, and no crystal's mean error was much over 10%, except in two compounds of Eu, whose values were 20 and 51% too high."}, "notes": ["The indices and the reflectance, at normal incidence, hold well below the gap and above the vibrations, and the polarisability is by Clausius and Mossotti's relation. A single permittivity is a mean over directions, and the single index and the reflectance follow from the mean electronic permittivity. The principal indices are listed lowest first, and the birefringence is their spread.", "Tensors have x along a and y in the plane of a and b, and a Born tensor is that of the atom at its site's listed position, with a row for each direction of the field. An element's sites are numbered in the structure's order.", "The structure's stability wasn't tested in HSE06.", "The values leave out spin–orbit coupling.", "The remaining notes are on the crystal's structure and ground state.", "In our tests on oxides, the gap in r²SCAN with a U missed measured ones by 0.5 eV on average, and was about as often too wide as too narrow.", "With spin–orbit coupling a gap in r²SCAN+U is usually too narrow, so it needn't be nearer the real one than the gap without.", "r²SCAN+U can choose the wrong magnetic order, or give one to a crystal that really has none."], "structure": {"cell": {"a": 5.539, "b": 6.016, "c": 9.507, "beta": 124.6}, "sites": [["Bi", "4e", 0.2384, 0.0469, 0.7502], ["Fe", "2a", 0, 0, 0], ["Sn", "2d", 0.5, 0, 0.5], ["O", "4e", 0.1348, 0.1723, 0.453], ["O", "4e", 0.279, 0.7004, 0.4451], ["O", "4e", 0.3681, 0.0389, 0.2476]], "relaxed_in": "r²SCAN+U (U = 2.5 eV on Fe)", "starting_structure": "a calculated one from the Alexandria database"}, "values": {"electronic_permittivity": 5.58, "refractive_index": 2.36, "principal_refractive_indices": [2.319, 2.382, 2.387], "birefringence": 0.068, "reflectance_below_the_gap": 0.164, "electronic_polarisability_Å3_per_formula_unit": 18.8, "electronic_permittivity_tensor": [[5.7, 0, 0], [0, 5.38, 0], [0, 0, 5.67]], "born_charges_e": [{"site": "Bi", "mean": 4.81, "tensor": [[4.82, 0.62, 0.08], [0.08, 4.53, -0.16], [-0.05, -0.1, 5.08]]}, {"site": "Fe", "mean": 2.44, "tensor": [[2.25, -0.03, 0.51], [0.21, 2.49, 0.2], [0.16, 0.07, 2.57]]}, {"site": "Sn", "mean": 4.28, "tensor": [[4.4, -0.13, -0.41], [0.65, 4.31, -0.19], [0.43, -0.03, 4.13]]}, {"site": "O1", "mean": -2.75, "tensor": [[-2.59, -0.27, -0.08], [-0.34, -2.59, -0.17], [-0.08, -0.34, -3.07]]}, {"site": "O2", "mean": -2.75, "tensor": [[-2.33, 0.28, -0.21], [0.2, -3.05, -0.34], [-0.22, -0.48, -2.86]]}, {"site": "O3", "mean": -2.67, "tensor": [[-3.22, 0.74, 0.15], [0.78, -2.29, 0.02], [0.06, 0.04, -2.5]]}]}, "ground_state": {"method": "r²SCAN+U", "program": "dft", "energy_above_hull_meV_per_atom": 63, "magnetic_order": "antiferromagnetic"}, "run_times": {"this_property": ["HSE06 single point (20 atoms, 24 k-points, spin-polarised): 9.9 min on 16 vCPUs (Intel Xeon).", "HSE06 DFPT permittivity and Born charges with their ground state (20 atoms, 24 k-points, further k-points of its own for the field's response, spin-polarised): 11 min on 32 vCPUs (Intel Xeon).", "Together these used 8.4 vCPU-hours."]}}